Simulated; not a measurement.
{"material": "amorphous Ge₁₅Se₇₅Te₁₀", "nominal_atomic_percent": {"Ge": 15.0, "Se": 75.0, "Te": 10.0}, "how_its_cells_were_made": "A learned potential (a NEP) cooled 6 melts of about 100 atoms (starting temperature 1200 K) at 0.7 K/ps, under 0.3 GPa, and another, PET-MAD, annealed them. VASP, in r²SCAN+rVV10 without spin, then relaxed each glass's atoms and volume at 0 K. The melts were cooled under a load, which was chosen to bring six trial glasses near their measured densities. So fast a quench leaves more disorder than a real glass has, and the composition may really crystallise or unmix.", "cell": "Number 3 of 6. One cell's values scatter about the glass's.", "atoms_in_the_cell": {"Ge": 15, "Se": 75, "Te": 10}, "structure": {"method": "A learned potential's quench, last relaxed in r²SCAN+rVV10 by our DFT code.", "cubic_cell_side_angstrom": 14.551, "positions_angstrom": {"Ge": [[9.74, 7.78, 2.67], [12.06, 3.24, 4.46], [1.28, 8.0, 8.72], [5.59, 4.84, 14.28], [10.82, 1.44, 1.44], [0.49, 5.33, 7.4], [7.22, 6.64, 10.6], [13.84, 14.27, 11.04], [7.15, 7.9, 5.58], [2.88, 14.5, 10.88], [4.15, 11.31, 11.66], [10.84, 14.26, 8.88], [4.52, 8.15, 10.21], [2.95, 5.12, 2.09], [7.97, 2.1, 14.09]], "Se": [[14.48, 10.12, 4.01], [3.04, 7.98, 3.76], [5.87, 6.37, 6.88], [8.8, 9.25, 6.65], [14.19, 11.97, 0.72], [13.05, 12.08, 11.58], [1.27, 6.45, 3.17], [11.61, 4.72, 6.3], [3.5, 10.89, 0.87], [6.49, 4.29, 1.84], [2.58, 2.92, 2.89], [1.53, 5.73, 9.53], [1.84, 9.15, 1.03], [11.0, 9.13, 12.34], [8.26, 6.48, 12.75], [13.14, 3.93, 7.87], [4.96, 14.04, 9.84], [12.96, 11.04, 2.48], [4.36, 3.01, 8.59], [12.13, 13.44, 7.05], [0.11, 9.66, 9.95], [2.78, 11.46, 5.88], [4.76, 6.36, 3.0], [2.43, 2.46, 7.4], [9.29, 9.62, 1.2], [0.75, 2.66, 11.94], [2.14, 14.31, 1.98], [10.14, 13.67, 1.32], [3.38, 9.09, 12.06], [13.68, 1.64, 5.15], [6.36, 3.33, 12.65], [9.18, 1.07, 7.89], [13.61, 4.14, 2.85], [12.12, 1.15, 10.25], [10.32, 5.85, 1.32], [11.38, 9.56, 0.06], [8.66, 5.67, 8.98], [6.35, 10.58, 3.27], [11.25, 6.78, 12.17], [12.85, 14.47, 3.76], [5.5, 9.76, 1.26], [4.95, 5.85, 10.64], [13.13, 0.78, 1.59], [14.07, 4.89, 14.25], [10.42, 2.71, 14.03], [0.29, 6.52, 12.81], [0.38, 10.09, 14.02], [2.73, 1.71, 0.83], [13.26, 6.35, 11.05], [8.48, 1.95, 10.0], [8.03, 6.61, 3.79], [6.36, 11.37, 12.61], [6.19, 2.56, 7.15], [11.46, 8.51, 4.19], [0.77, 12.2, 4.88], [1.04, 14.26, 9.39], [10.86, 12.78, 12.15], [9.74, 12.53, 10.11], [3.19, 5.04, 14.27], [5.37, 9.41, 5.08], [6.39, 7.08, 13.98], [7.99, 0.09, 12.7], [4.14, 13.43, 2.82], [14.44, 0.8, 13.1], [0.02, 10.87, 7.92], [6.75, 8.91, 9.95], [0.03, 7.57, 6.73], [2.64, 12.88, 12.63], [3.04, 2.15, 11.87], [10.05, 2.46, 3.51], [2.06, 4.33, 5.94], [8.71, 13.68, 5.01], [4.28, 11.83, 9.33], [10.57, 7.77, 6.25], [3.46, 8.8, 8.18]], "Te": [[12.81, 6.24, 1.59], [9.93, 3.98, 10.38], [12.11, 10.94, 7.21], [4.96, 0.77, 4.44], [6.86, 1.58, 2.02], [5.79, 4.32, 5.35], [7.91, 13.32, 2.44], [2.88, 13.93, 6.51], [6.37, 13.39, 5.9], [6.25, 13.42, 14.12]]}}, "density": {"method": "The volume that VASP's r²SCAN+rVV10 gave after the learned potential's quench.", "known_error": "It was about 4% under the measured density in 32 chalcogenide glasses and films.", "g_per_cm3": 4.47}, "thermal_conductivity": {"method": "Calculated by the harmonic theory of Allen and Feldman, in r²SCAN+rVV10 without spin, by our plane-wave PAW DFT code. That relaxed the cell's atoms again at its volume, to 0.003 eV/Å, and found its force constants by perturbation theory, at 300 eV and Γ. They were interpolated to 4×4×4 wavevectors. The long-ranged forces of the Born charges are left out in this cell, where the filled and empty levels at that k-point, which may be a defect's, lie within 0.5 eV, and the levels there are smeared by 0.05 eV. A mode's diffusivity sums its couplings to the others by the heat flux, and we gave that sum's delta function a Gaussian's standard deviation of 0.35 meV, which is four spacings of the lower half of the modes. The modes have Bose–Einstein statistics, and the structure is frozen at every temperature. Anharmonicity, the long free paths of sound waves, any electrons' heat and a film's interfaces are left out.", "known_error": "It usually reads low, and it failed its check on changes. For about 35 chalcogenide glasses and films at room temperature, it gave a median of about 0.75 of the measured value, and 0.6 to 1.15 for eight in ten. Most bulk selenides read about 0.7, as did Ge₂Sb₂Te₅, the best-measured film, while one laboratory's films and two Te-rich glasses mostly read high. It followed the changes among bulk Ge–Ga–Se glasses, but among like tellurides it did worse than assuming none. Other temperatures are unchecked, and many such glasses soften or crystallise below 600 K.", "at_300_k_w_per_m_k": 0.129, "along_x_y_and_z_at_300_k_w_per_m_k": [0.133, 0.136, 0.117], "by_temperature_w_per_m_k": {"100 K": 0.12, "150 K": 0.125, "200 K": 0.127, "250 K": 0.128, "300 K": 0.129, "400 K": 0.129, "500 K": 0.129, "600 K": 0.13}}, "run_times": ["r²SCAN+rVV10 relaxation, perturbation theory and Allen–Feldman sums in our DFT code (100 atoms): 1,091 s on 16 vCPUs (AMD EPYC)."]}